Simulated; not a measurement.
{"what": "the O 1s and W 4f XPS lines at a defect", "defect": "interstitial O", "place": "2.5 Å inside the electrode from interface 1", "stack": "monoclinic HfO₂(010) between W(110) electrodes", "series": ["XPS lines: Interstitial O inside the electrode, for monoclinic HfO₂ between electrodes, by the electrode"], "model": "The clean cell has 243 atoms and an area of 107 Å², with sides of 10.6 and 10.2 Å. It repeats the electrode and the oxide with no vacuum, so it's a shorted capacitor with two interfaces, whose outer planes of metal are 21.1 Å apart. The electrode is 5 atomic planes of bcc W(110). It's strained by +1.9% and −1.6% in the plane, to fit the oxide, which has r²SCAN's lattice. The oxide has its exact formula, with no further oxygen for the electrode. From interface 1 to 2, its planes of 8 cations have 8, 16, 16, 16, 16, 16, 16 and 8 O atoms before, between and after them. The learned potential PET-MAD annealed its faces from 2200 K, with springs that kept the electrode whole and the layers from mixing. r²SCAN took the lowest of 3 such stacks, tried 14 local disturbances on it (none of the last round lowered it by over 0.06 eV), and relaxed its atoms and period. It is one model, and a real interface has many structures.", "method": "XPS binding energies by ΔSCF in VASP 6.6.1, with plane waves to 420 eV and PAW potentials, in the meta-GGA r²SCAN, the meta-GGA LAK and the GGA PBEsol, each self-consistent. A binding energy is the total energy with one core electron taken from one atom, less the ground state's, with the atoms held. The valence electrons relax about the hole. The hole is spherical and has no spin, and the other core electrons are frozen, so there are no multiplets, spin–orbit splittings, satellites or widths. The structures were relaxed beforehand in our DFT code's r²SCAN. The runs have the one k-point (¼, ¼, 0), 0.2 eV of Gaussian smearing and no spin. The electron goes to the Fermi level, so the cell stays neutral. The hole's periodic images are removed by this study's own model of a Gaussian charge between grounded plates, with the oxide's calculated optical permittivity. The metal's electrons screen the hole, partly on its own atom, whose gain is counted in the bands within about 1 eV of the Fermi level. Holes are made only in the metal and within about 5.5 Å of it, since in so small a cell a further one and its images can pull the oxide's conduction band down to the Fermi level. The defect has the lowest form that a search found near its site, from starts that were built by rule or proposed by learned potentials. It's named as it was built, and its bonds show what it became. Only a few of the added and near atoms have a hole. Most near ones were picked for a bond to an added atom or for the largest change of their potential in our DFT code, so they aren't typical. The Fermi level sets its charge. Its own images are removed by that model too, with the static permittivity and a charge that is fitted to the far atoms' levels. The PAW files are Hf_sv_GW, O and W_sv_GW. Where mixing didn't settle, a run went on by direct minimisation, and any error from FEXCP is that first try's.", "known_errors": "Against measurements, this study's HSE06 values (r²SCAN's at metals) were off on average by 0.32 eV (28.4%) in 55 shifts of atoms at interfaces or defects (with the right sign in 50 of the 51 of 0.3 eV or more), 0.33 eV (12.1%) in 16 shifts between layers (with the right sign in 16 of the 16 of 0.3 eV or more) and 0.42 eV (42% of a typical shift of 1 eV) in 38 lines counted from another element's or from a metal's Fermi level. Our marks are 25% with nine right signs in ten for each of the first two groups, and 0.5 eV for the third. By those, the first misses. Without GeO₂'s values, whose miss led us to change Ge's PAW file, the first group was 0.29 eV (26.6%) off, and the first misses. 49 more measured values have no calculated one. A measured peak's assignment to a bonding is itself often inferred, and some were measured on another shell, as Ga's and Ge's 3d. Of the shifts in the first two groups, O's 12 were 0.50 eV (32.1%) off; W's 3 were 0.08 eV (22%) off, too small. As a test of the frozen core, HSE06's shifts between gas molecules were set against all-electron ΔSCF in PySCF: O 1s was, on average over 15 shifts, 0.02 eV (1%) off; W 4f was, in one shift, 0.20 eV (5%) too large. The oxide's binding energies include this model's interface dipole, and are probably too high: against 18 measurements, such stacks' barriers for electrons in our DFT code's HSE06 were 0.8 eV off on average (25%) with oxidised interfaces and 1.3 eV (42%) with stoichiometric ones, mostly too low. In r²SCAN, in two stacks on Ru, a 4 × 4 mesh of k-points lowered the metal's line by 0.12 to 0.13 eV, which can be most of a metal atom's shift, and six of the oxide's by up to 0.06 eV (6% of a shift of 1 eV). In four stacks, twice the area moved eight of the oxide's lines by −0.07 to +0.12 eV. It raised most those whose hole draws part of an electron into the oxide, as happens where the barrier is low. ", "conventions": "A shift is positive where the binding energy is higher, and counts from a layer's mean line in the clean stack: O 1s from that of the monoclinic HfO₂(010) and W 4f from that of the electrode. A mean line is that of the layer's regular inner atoms, with their mean initial state and the mean screening of up to three of them. In the oxide they are those 3 to 5.5 Å from the metal, which screens them more than it would a thick film, and so unevenly that this zero is uncertain by a few tenths of an eV. A shift's initial-state part is that of the core's Kohn–Sham level in the ground state, and its final-state part is the rest, which comes from how the hole is screened. Each binding energy is calculated as a difference from the same line in a gas, and put on an absolute scale by the measured O 1s at 539.9 eV in H₂O (as given in Huang, J. Chem. Theory Comput., 20, 7990, 2024) and W 4f₇/₂ at 37.92 eV in W(CO)₆ (as given in Chen, Lawrence Berkeley Laboratory preprint LBL-11443, 1980). A shift uses no measured value. Bader charges are our DFT code's, in r²SCAN, without the hole. Atoms keep their numbers in the clean stack. A depth counts from the plane that divides two layers, which an interface's own atoms can lie on either side of. Added atoms follow the last. A change is an atom's binding energy with the defect, less its own in the clean stack. Places in Å count from the defect's centre, with z across the layers.", "mean_lines_of_the_clean_stack": [{"line": "W 4f", "layer": "electrode", "inner_atoms": 15, "of_which_a_hole_counts_in_the_mean": 1, "shift_eV": "the zero", "W 4f₇/₂ binding energy from the Fermi level, eV": {"r²SCAN": 31.03, "LAK": 31.08, "PBEsol": 31.09}, "standard_deviation_of_their_initial_state_shifts_in_PBEsol_eV": 0.02}, {"line": "O 1s", "layer": "monoclinic HfO₂(010)", "inner_atoms": 32, "of_which_a_hole_counts_in_the_mean": 3, "shift_eV": "the zero", "O 1s binding energy from the Fermi level, eV": {"r²SCAN": 530.94, "LAK": 530.86, "PBEsol": 531.07}, "standard_deviation_of_their_initial_state_shifts_in_PBEsol_eV": 0.31, "part of the line that is screening by the other layers, in the continuum model, eV": -0.29}], "the_same_atoms_in_the_clean_stack": [{"atom": "W51", "place": "2.2 Å into the electrode from the electrode's outer plane at interface 1", "bonds_angstrom": {"W50": 2.663, "W46": 2.718, "W63": 2.732, "W33": 2.743, "W54": 2.75, "W67": 2.76, "W37": 2.779, "W60": 2.807, "W72": 3.114, "W36": 3.16, "W59": 3.167, "W48": 3.174, "W42": 3.207, "W66": 3.257}, "bader_charge": 0.02, "W 4f shift, eV": {"r²SCAN": 0.03, "LAK": 0.05, "PBEsol": 0.03}, "parts_of_PBEsol's_shift_eV": {"initial_state": 0.02, "final_state": 0.01}, "W 4f₇/₂ binding energy from the Fermi level, eV": {"r²SCAN": 31.06, "LAK": 31.12, "PBEsol": 31.12}}, {"atom": "W53", "place": "2.2 Å into the electrode from the electrode's outer plane at interface 1", "bonds_angstrom": {"W65": 2.585, "W54": 2.694, "W52": 2.706, "W70": 2.716, "W40": 2.737, "W35": 2.754, "W56": 2.811, "W50": 2.82, "W36": 3.147, "W69": 3.16, "W57": 3.181, "W39": 3.182, "W49": 3.198, "W66": 3.238}, "bader_charge": 0.03, "W 4f shift, eV": {"r²SCAN": 0.03, "LAK": 0.04, "PBEsol": 0.02}, "parts_of_PBEsol's_shift_eV": {"initial_state": -0.02, "final_state": 0.04}, "W 4f₇/₂ binding energy from the Fermi level, eV": {"r²SCAN": 31.05, "LAK": 31.12, "PBEsol": 31.11}}], "with_the_defect": [{"place": "2.5 Å into the electrode from the electrode's outer plane at interface 1", "new_bonds_angstrom": {"W36–O244": 2.03, "W50–O244": 1.93, "W51–O244": 2.17, "W53–O244": 2.31, "W54–O244": 1.93}, "broken_bonds_angstrom": {"W50–W54": 3.77}, "atoms_with_a_hole": [{"atom": "O244", "which": "added", "place": "2.5 Å into the electrode from the electrode's outer plane at interface 1", "bonds_angstrom": {"W50": 1.927, "W54": 1.934, "W36": 2.03, "W51": 2.174, "W53": 2.315}, "bader_charge": -1.32, "O 1s shift, eV": {"r²SCAN": 1.28, "LAK": 1.15, "PBEsol": 1.45}, "parts_of_PBEsol's_shift_eV": {"initial_state": 2.15, "final_state": -0.7}, "O 1s binding energy from the Fermi level, eV": {"r²SCAN": 532.22, "LAK": 532.01, "PBEsol": 532.52}}, {"atom": "W51", "which": "bonded to the added O", "place": "2.2 Å into the electrode from the electrode's outer plane at interface 1", "bonds_angstrom": {"O244": 2.174, "W46": 2.709, "W63": 2.737, "W33": 2.769, "W67": 2.77, "W60": 2.79, "W37": 2.825, "W72": 3.085, "W59": 3.213, "W48": 3.214, "W42": 3.222}, "bader_charge": 0.22, "W 4f shift, eV": {"r²SCAN": 0.37, "LAK": 0.4, "PBEsol": 0.33}, "parts_of_PBEsol's_shift_eV": {"initial_state": 0.41, "final_state": -0.08}, "W 4f₇/₂ binding energy from the Fermi level, eV": {"r²SCAN": 31.4, "LAK": 31.48, "PBEsol": 31.42}, "change_eV": {"r²SCAN": 0.33, "LAK": 0.35, "PBEsol": 0.3}, "parts_of_PBEsol's_change_eV": {"initial_state": 0.39, "final_state": -0.09}}, {"atom": "W53", "which": "bonded to the added O", "place": "2.2 Å into the electrode from the electrode's outer plane at interface 1", "bonds_angstrom": {"O244": 2.315, "W65": 2.576, "W52": 2.688, "W70": 2.735, "W40": 2.75, "W35": 2.776, "W56": 2.778, "W69": 3.144, "W39": 3.182, "W57": 3.217, "W49": 3.245}, "bader_charge": 0.16, "W 4f shift, eV": {"r²SCAN": 0.32, "LAK": 0.34, "PBEsol": 0.28}, "parts_of_PBEsol's_shift_eV": {"initial_state": 0.32, "final_state": -0.04}, "W 4f₇/₂ binding energy from the Fermi level, eV": {"r²SCAN": 31.34, "LAK": 31.42, "PBEsol": 31.37}, "change_eV": {"r²SCAN": 0.29, "LAK": 0.3, "PBEsol": 0.26}, "parts_of_PBEsol's_change_eV": {"initial_state": 0.34, "final_state": -0.08}}], "near_atoms_angstrom": {"O244": [0.0, 0.0, 0.0], "W50": [1.43, -1.19, 0.49], "W54": [-1.53, 1.13, 0.33], "W36": [-0.08, -0.01, -2.03], "W51": [1.38, 1.64, 0.35], "W53": [-1.57, -1.68, 0.28], "W66": [-0.08, -0.05, 2.95], "W33": [2.63, 0.66, -1.92], "W37": [0.16, 2.69, -1.97], "W35": [-0.33, -2.72, -1.98], "W40": [-2.82, -0.68, -1.95], "W65": [-0.31, -2.62, 2.32], "W32": [2.38, -2.04, -1.94], "W67": [0.12, 2.65, 2.6], "W63": [2.56, 0.69, 2.63], "W70": [-2.73, -0.64, 2.53], "W41": [-2.56, 2.03, -1.96]}, "PBEsol's initial-state changes of the near atoms' lines, with no hole, eV": {"W50 4f": 0.08, "W54 4f": 0.05, "W36 4f": 0.29, "W51 4f": 0.39, "W53 4f": 0.34, "W66 4f": -0.09, "W33 4f": 0.0, "W37 4f": 0.0, "W35 4f": 0.01, "W40 4f": 0.02, "W65 4f": 0.04, "W32 4f": 0.02, "W67 4f": 0.03, "W63 4f": 0.0, "W70 4f": 0.06, "W41 4f": 0.0}}], "agreement_of_the_functionals_on_the_changes": {"margin": 0.1, "all methods": {"on_each_atom's_sign": {"agree": 2, "disagree": 0}, "on_each_pair's_order": {"agree": 0, "disagree": 0, "too_close_to_tell": 1}}, "LAK against r²SCAN": {"on_each_atom's_sign": {"agree": 2, "disagree": 0}, "on_each_pair's_order": {"agree": 0, "disagree": 0, "too_close_to_tell": 1}, "mean_difference": 0.015, "mean_absolute_difference_as_percent_of_the_mean_size": 4.8, "mean_absolute_difference_in_changes_between_atoms_as_percent_of_their_mean_size": null}, "PBEsol against r²SCAN": {"on_each_atom's_sign": {"agree": 2, "disagree": 0}, "on_each_pair's_order": {"agree": 0, "disagree": 0, "too_close_to_tell": 1}, "mean_difference": -0.03, "mean_absolute_difference_as_percent_of_the_mean_size": 9.7, "mean_absolute_difference_in_changes_between_atoms_as_percent_of_their_mean_size": null}}, "median minutes for one hole on 32 CPUs, with each functional starting from the last one's orbitals": {"PBEsol": 16.8, "r²SCAN": 8.5, "LAK": 11.1}, "run_times": ["single points of the ground state in VASP, in PBEsol, then r²SCAN, then LAK, 2 runs (243 to 244 atoms): 2,683 to 3,042 s each on 32 vCPUs (AMD EPYC).", "single points with a core hole in VASP, in PBEsol, then r²SCAN, then LAK, 9 runs (243 to 244 atoms): 1,534 to 5,813 s each on 32 vCPUs (AMD EPYC, Intel Xeon)."]}